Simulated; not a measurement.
{"formula": "Pt5Be4Zn", "space_group": "P4/mmm", "property": "relaxed structure and formation energy", "method": {"name": "r²SCAN", "program": "our DFT code", "known_error": "On alloys and other crystals with few anions or none in our tests, it missed measured formation enthalpies by 0.05 eV per atom and volumes by 1.5% on average. Its competing phases and elements may have used any of our builds. Put on one zero, their energies agreed within 0.13 meV per atom in nine of ten, but about one magnetic run in fifty ended in another state."}, "notes": ["A learned potential took the relaxation's first steps, and DFT finished it. No distortion of lower symmetry was looked for, except any that an order of spins or orbitals brings, so the crystal may be unstable against one.", "The values with spin–orbit coupling rest on a further run, with no atom moved. All the others leave it out. In our tests on six compounds, our DFT code and VASP differed by 0.01 eV per atom on average in the coupling's effect on the formation energy.", "The hull is built from a list of measured and predicted phases of these elements, in the same method. Most of those were relaxed by a learned potential and then loosely by DFT, which in a few left the potential's cell as it was.", "In our tests the cohesive energies of 22 transition metals missed by 0.4 eV per atom on average, and a compound carries its elements' errors in proportion.", "The states at the Fermi level are averaged over about 0.1 eV.", "A label such as Pt1 counts that element's sites, in the structure's order.", "The formation energy is relative to fcc Pt, hcp Be and hcp Zn.", "Our list of phases has no other structure of this formula, so none was compared."], "structure": {"cell": {"a": 2.79, "c": 15.309}, "sites": [["Pt", "1a", 0, 0, 0], ["Pt", "2g", 0, 0, 0.1878], ["Pt", "2g", 0, 0, 0.3776], ["Be", "2h", 0.5, 0.5, 0.0957], ["Be", "2h", 0.5, 0.5, 0.2881], ["Zn", "1d", 0.5, 0.5, 0.5]], "relaxed_in": "r²SCAN", "before_relaxation": {"source": "a guess, made by putting other elements into another crystal's structure, and relaxing or resizing it with learned potentials", "space_group": "P4/mmm", "cell": {"a": 2.801, "c": 15.208}, "sites": [["Pt", "1a", 0, 0, 0], ["Pt", "2g", 0, 0, 0.1894], ["Pt", "2g", 0, 0, 0.3797], ["Be", "2h", 0.5, 0.5, 0.0958], ["Be", "2h", 0.5, 0.5, 0.2894], ["Zn", "1d", 0.5, 0.5, 0.5]]}}, "values": {"formation_energy_eV_per_atom": -0.755, "energy_above_hull_meV_per_atom": 0, "cohesive_energy_eV_per_atom": 5.26, "band_gap_eV": 0.0, "states_at_fermi_level_per_eV_per_atom": 0.15, "unenhanced_sommerfeld_coefficient_mJ_per_K2_per_mol_of_atoms": 0.35, "density_g_per_cm3": 15.0, "volume_Å3_per_atom": 11.92, "magnetic_order": "none", "formation_energy_with_spin_orbit_eV_per_atom": -0.732, "band_gap_with_spin_orbit_eV": 0.0, "states_at_fermi_level_with_spin_orbit_per_eV_per_atom": 0.15, "dimensions_of_bonding": 3, "is_polar": false, "nearest_neighbours_Å": {"Pt–Be": 2.4, "Pt–Zn": 2.72}, "neighbours": {"Pt1": "8 Be at 2.46 Å and 6 Pt (4 at 2.79 and 2 at 2.88 Å)", "Pt2": "8 Be (4 at 2.43 and 4 at 2.50 Å) and 6 Pt (4 at 2.79, 1 at 2.88 and 1 at 2.91 Å)", "Pt3": "4 Be at 2.40 Å, 4 Zn at 2.72 Å and 5 Pt (4 at 2.79 and 1 at 2.91 Å)", "Be1": "8 Pt (4 at 2.43 and 4 at 2.46 Å) and 4 Be at 2.79 Å", "Be2": "8 Pt (4 at 2.40 and 4 at 2.50 Å) and 4 Be at 2.79 Å", "Zn": "8 Pt at 2.72 Å and 4 Zn at 2.79 Å [cuboctahedron]"}, "shortest_distances_of_other_pairs_Å": {"Be–Zn": 3.24}, "lowest_mixture_of_other_formulas": [{"formula": "Pt4Be3Zn", "space_group": "P4/mmm", "share_of_atoms": 0.8, "formation_energy_eV_per_atom": -0.749, "structure_is_by_analogy": true}, {"formula": "PtBe", "space_group": "Pm-3m", "share_of_atoms": 0.2, "formation_energy_eV_per_atom": -0.765, "structure_is_by_analogy": true}], "energy_above_that_mixture_meV_per_atom": -3}, "notes_on_the_results": {"notes": ["The relaxed crystal is itself among the listed phases, one built by analogy with a form of NaPt₅Be₄.", "No lower state came from starting with parallel spins."]}, "run_times": {"relaxation_and_ground_state": ["The learned potential PET-MAD, first guess at the structure, which DFT may not use (10 atoms): 28 s on 4 vCPUs (AMD EPYC).", "Our DFT code, r²SCAN single point, 5 runs (10 atoms): from 9 s (72 k-points, spin-polarised) to 21 s (784 k-points) on 4 vCPUs (Intel Xeon), summing to 66 s.", "Our DFT code, r²SCAN relaxation, 2 runs (10 atoms): 10 s (784 k-points, 4 steps) and 13 s (507 k-points, 5 steps) on 16 vCPUs (Intel Xeon).", "Our DFT code, r²SCAN single point with band energies (10 atoms, 392 k-points, bands at 198 k-points): 6 s on 16 vCPUs (AMD EPYC).", "Our DFT code, r²SCAN single point with density of states (10 atoms, 162 k-points, 1,296-point k-mesh for the density of states): 22 s on 4 vCPUs (Intel Xeon).", "Our DFT code, r²SCAN+SOC single point with density of states (10 atoms, 162 k-points, 1,296-point k-mesh for the density of states): 16 s on 16 vCPUs (Intel Xeon).", "Together these used 20 vCPU-minutes."]}}